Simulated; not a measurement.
{"formula": "In2AlN3", "space_group": "Cmc2_1", "property": "relaxed structure and formation energy", "method": {"name": "r²SCAN", "program": "dft", "known_error": "On compounds other than oxides and halides in our tests, it missed measured formation enthalpies by 0.06 eV per atom and volumes by 1.6% on average. Its competing phases and elements may have used any of our builds. Put on one zero, their energies agreed within 0.13 meV per atom in nine of ten, but about one magnetic run in fifty ended in another state."}, "notes": ["A learned potential took the relaxation's first steps, and DFT finished it. No distortion of lower symmetry was looked for, except any that an order of spins or orbitals brings, so the crystal may be unstable against one.", "The hull is built from a list of measured and predicted phases of these elements, in the same method. Most of those were relaxed by a learned potential and then loosely by DFT, which in a few left the potential's cell as it was.", "A label such as N1 counts that element's sites, in the structure's order.", "The formation energy is relative to tetragonal In, fcc Al and N₂ molecules.", "Our list of phases has no other structure of this formula, so none was compared.", "The relaxed crystal is itself among the listed phases, one from the Materials Project.", "The gap in r²SCAN is typically 20 to 30% too narrow, by our tests."], "values": {"formation_energy_eV_per_atom": -0.599, "energy_above_hull_meV_per_atom": 12, "cohesive_energy_eV_per_atom": 4.39, "band_gap_eV": 1.36, "gap_is_direct": true, "least_direct_gap_eV": 1.36, "density_g_per_cm3": 6.08, "volume_Å3_per_atom": 13.59, "magnetic_order": "none", "dimensions_of_bonding": 3, "is_polar": true, "nearest_neighbours_Å": {"Al–N": 1.89, "In–N": 2.16}, "neighbours": {"In": "4 N (2 at 2.16 and 2 at 2.17 Å) [InN₄ tetrahedron, angles 106 to 112°]", "Al": "4 N (2 at 1.89, 1 at 1.90 and 1 at 1.91 Å) [AlN₄ tetrahedron]", "N1": "2 Al at 1.90 and 1.91 Å (120° apart) and 2 In at 2.17 Å", "N2": "1 Al at 1.89 Å and 3 In (2 at 2.16 and 1 at 2.17 Å)"}, "shortest_distances_of_other_pairs_Å": {"In–Al": 3.3, "Al–Al": 3.3, "In–In": 3.3}, "lowest_mixture_of_other_formulas": [{"formula": "InN", "space_group": "P6_3mc", "share_of_atoms": 0.667, "formation_energy_eV_per_atom": -0.1, "structure_is_from": "the Materials Project"}, {"formula": "AlN", "space_group": "P6_3mc", "share_of_atoms": 0.333, "formation_energy_eV_per_atom": -1.631, "structure_is_from": "the Materials Project"}], "energy_above_that_mixture_meV_per_atom": 12}, "structure": {"cell": {"a": 10.206, "b": 5.874, "c": 5.442}, "sites": [["In", "8b", 0.1619, 0.1736, 0], ["Al", "4a", 0, 0.341, 0.4976], ["N", "4a", 0, 0.3681, 0.1487], ["N", "8b", 0.1512, 0.1817, 0.601]], "relaxed_in": "r²SCAN", "before_relaxation": {"source": "a calculated one from the Alexandria database", "space_group": "Cmc2_1", "cell": {"a": 10.296, "b": 5.926, "c": 5.5}, "sites": [["In", "8b", 0.1619, 0.1736, 0], ["Al", "4a", 0, 0.3412, 0.4979], ["N", "4a", 0, 0.3686, 0.1499], ["N", "8b", 0.1509, 0.1821, 0.6015]]}}, "notes_on_the_results": {"notes": ["Through its 4 N, In shares corners with 7 In (In–N–In 99 to 106°) and 5 Al. Through its 4 N, Al shares corners with 10 In and 2 Al (Al–N–Al 120°).", "No moments survive from a start with parallel spins.", "The band gap is direct, at Γ."]}, "run_times": {"relaxation_and_ground_state": ["The learned potential PET-MAD, first guess at the structure, which DFT may not use (12 atoms): 13 s on 4 vCPUs (Intel Xeon).", "r²SCAN single point, 2 runs (12 atoms): 11 s (72 k-points, spin-polarised) and 20 s (240 k-points) on 4 vCPUs (Intel Xeon).", "r²SCAN relaxation (12 atoms, 72 k-points, 4 steps): 11 s on 4 vCPUs (Intel Xeon 6975P-C).", "r²SCAN single point with band energies, 2 runs (12 atoms, 72 k-points): 9 s (bands at 76 k-points) and 11 s (bands at 4 k-points) on 4 vCPUs.", "Together these used 5.0 vCPU-minutes."]}}